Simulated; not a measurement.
{"subject": "Diffusion of one Rh adatom on Si(100)-(2×1), with one H on each dimer atom", "series": ["Adatoms on Si(100)-(2×1), with one H on each dimer atom, in which the adatom changes"], "substrate": "The cell has H₂₄Si₅₆ and one adatom, in 10.87 × 10.87 Å at 90°, and is 25.8 Å high. The slab was cut from the bulk crystal, with 7 atomic layers and an H-capped back. The lowest 2 layers and their H are held. Its lattice constants are r²SCAN+rVV10's. This is the flat monohydride, whereas a wafer that was last cleaned in HF is rougher and richer in H. The clean slab was relaxed in each semilocal method, also from one random shake, which found nothing lower by over 0.02 eV.", "method": {"r²SCAN+rVV10": "Plane-wave PAW in the DFT code, with a cutoff of 510 eV (the middle of a smooth one), 2 × 2 k-points shifted off Γ, Gaussian smearing of 0.01 eV extrapolated to zero, and a dipole correction. Spin is collinear, with a free moment. Each site and saddle is converged to 0.03 eV/Å on DFT's own forces, and each saddle's DFT curvature along its path is negative or nearly zero, unless a doubt says otherwise. Forces had an SCF tolerance of 1e-6 eV an atom, which is looser than the default. Each energy had the default, and the program's search for lower electronic states.", "rev-vdW-DF2": "Converged in the same way in the same cell, with a cutoff of 510 eV. r²SCAN+rVV10's points didn't give its barriers, so it had a search of its own, from those paths.", "PBEsol": "Converged in the same way in the same cell, with a cutoff of 510 eV. r²SCAN+rVV10's points didn't give its barriers, so it had a search of its own, from those paths.", "HSE06+D3(BJ)": "Single points on r²SCAN+rVV10's structures, at 510 eV, with the search for lower electronic states. D3 has its published weights, under which its coefficients can jump along a path, so the barriers are HSE06's without it. Only each route's highest saddle was repeated.", "search": "The learned potential PET-MAD-S v1.6.0, corrected to this case's 153 r²SCAN+rVV10 points, proposed the structures. From 15 unlike places it found 9 sites and traced 8 paths between sites. Exchange with the surface's atoms isn't covered. Every energy here is DFT's, but which sites a saddle joins, and the stability of each point in other directions, rest on that corrected potential. Two uncorrected potentials also relaxed starts on and between the surface's caps. DFT tried 4 proposals of theirs, which gave a site under the lowest until then. One more round let routes stop at minima beneath the surface that lie above the lowest site, and gave no clearly lower route on the corrected potential.", "left_out": "The energies have no zero-point or thermal part, and no spin–orbit coupling. The cell is neutral, and the surface has no defects but those named."}, "known_errors": ["Against 87 measured barriers on flat faces, mostly of metals, r²SCAN+rVV10's median error is 26% (0.08 eV), more often too high than too low, which misses our mark of 20%. Between cases that share an adatom or a substrate and differ by over 0.1 eV, it has the right order in 169 of 186 pairs, with a mean error of 47% of the mean difference. The measurements have errors too, and those of different laboratories sometimes differ severalfold. Only 9 of them aren't on metals (Ge(001), Si(001), TiO2(110), graphene), and there the median error is 31% (0.09 eV), or 26% in PBEsol.", "Against 26 measured adsorption energies of metal atoms, nearly all on metals, r²SCAN+rVV10's median error is 26% (0.53 eV; always guessing the measured median gives 15%), and it binds too strongly in 21. That misses our mark of 10%.", "A harder search from other starts, begun on another potential, was made for 19 random cases of this sort (4 slower ones, on the less symmetric faces above all, had not ended, and may do worse). It changed 1 of 18 barriers by over 0.03 eV (+0.12 eV), and 3 more had a value in only one of the searches. Rearranged structures are only met by chance, and it met one over 0.1 eV below the usual search's lowest in 4 of those cases. In one its lowest site was 0.1 eV (3%) lower.", "Thicker or wider slabs of this sort weren't tried with an adatom."], "meanings": "An adsorption energy is from the clean slab and the free atom, and is negative where the atom binds. A barrier for hopping is the highest saddle on the lowest route that was found from the adatom's lowest site to a copy of it, less that site's energy. A structure counts as rearranged, and not as a site, if an atom of the slab has left its place, or if the adatom lies over 2 Å below where it would touch the slab from above (by covalent radii). Hydrogen isn't counted in that height, and at a site the hydrogens may have turned, and one may have left its atom, by up to 4.2 Å.", "doubts": ["Some of these results are doubtful; see the notes after them."], "energies_eV": {"barrier for hopping, in the easiest direction": {"r²SCAN+rVV10": 0.706, "rev-vdW-DF2": 0.688, "HSE06": 0.567}, "barrier for hopping, in any other direction": {"r²SCAN+rVV10": 1.296, "HSE06": 1.108}, "adsorption energy": {"r²SCAN+rVV10": -4.619, "rev-vdW-DF2": -4.853, "PBEsol": -5.734, "HSE06+D3(BJ)": -4.258}, "adsorption energy in a structure with a surface bond to H opened": {"r²SCAN+rVV10": -3.567, "rev-vdW-DF2": -3.907}, "adsorption energy in the rearranged structure": {"r²SCAN+rVV10": -4.773}}, "not_found": ["PBEsol has no barrier for hopping in the easiest direction, as it didn't converge on a saddle at the top of the path.", "rev-vdW-DF2 has no barrier for hopping in any other direction, as it didn't converge on a saddle at the top of the path.", "PBEsol has no barrier for hopping in any other direction, as it didn't converge on a saddle at the top of the path."], "agreement_between_methods": ["The barrier for hopping spans 0.139 eV among these 3 methods, or 21% of their mean size.", "The adsorption energy spans 1.476 eV among these 4 methods, or 30% of their mean size.", "The adsorption energy in a structure with a surface bond to H opened spans 0.340 eV among these 2 methods, or 9% of their mean size.", "They agree on the sign of each energy that more than one of them gives."], "routes_in_r²SCAN+rVV10": {"barrier for hopping, in the easiest direction": "The route runs along the dimer rows. On the corrected potential the route has 1 move, of 3.8 Å, and advances by (2.7, 2.7) Å.", "barrier for hopping, in any other direction": "The route runs across the dimer rows. On the corrected potential the route has 5 moves, of 3.5, 2.1, 0.0, 2.1 and 3.5 Å, and advances by (5.4, -5.4) Å. A move of under 0.3 Å is the surface's own rearrangement, such as a dimer's flip."}, "sites_and_saddles_in_r²SCAN+rVV10": {"lowest site": {"nearest_neighbours_A": "2 Si at 2.34, 1 Si at 2.53, 4 Si at 2.77", "height_over_the_clean_slab's_outermost_atom_A": -2.75, "most_displaced_atom_of_the_slab": "Si, by 0.13 Å", "adatom's_Bader_charge_e": -0.53, "adatom's_Hirshfeld_moment_muB": 0.46, "cell's_moment_muB": 1.0, "highest_filled_and_lowest_empty_level_at_the_sampled_k_points_from_the_vacuum_eV": {"r²SCAN+rVV10": [-5.0, -4.51], "HSE06+D3(BJ)": [-5.24, -4.11]}, "atoms_around_the_adatom_A": "Rh 0.00 0.00 0.00; Si 1.42 1.42 -1.20; Si -1.42 -1.42 -1.20; Si 0.00 0.00 -2.53; Si -0.04 2.76 0.16; Si 2.76 -0.04 0.16; Si -2.77 0.04 0.16; Si 0.04 -2.77 0.16; Si -1.84 1.83 1.39; Si 1.83 -1.84 1.39; H 1.50 -1.50 2.80; H -1.50 1.49 2.80"}, "saddle of the hop in the easiest direction": {"energy_over_the_lowest_site_eV": 0.706, "nearest_neighbours_A": "1 Si at 2.23, 2 Si at 2.29", "height_over_the_clean_slab's_outermost_atom_A": -1.71, "most_displaced_atom_of_the_slab": "Si, by 0.15 Å", "adatom's_Bader_charge_e": -1.0, "adatom's_Hirshfeld_moment_muB": 0.48, "cell's_moment_muB": 1.0, "highest_filled_and_lowest_empty_level_at_the_sampled_k_points_from_the_vacuum_eV": {"r²SCAN+rVV10": [-4.93, -4.37], "HSE06+D3(BJ)": [-5.17, -3.97]}, "adatom's_rough_share_of_the_motion_along_the_path": 0.86, "atoms_around_the_adatom_A": "Rh 0.00 0.00 0.00; Si 0.00 0.00 -2.23; Si -1.52 1.52 -0.80; Si 1.52 -1.52 -0.80; Si -0.54 3.30 0.37; Si -3.30 0.54 0.37; Si 3.30 -0.54 0.37; Si 0.54 -3.30 0.37; H -0.16 2.94 1.78; H 2.94 -0.16 1.78; H -2.94 0.16 1.78; H 0.16 -2.94 1.78; Si 1.36 1.36 -3.57; Si -1.36 -1.36 -3.57"}, "saddle of the hop in another direction": {"energy_over_the_lowest_site_eV": 1.296, "nearest_neighbours_A": "1 Si at 2.18, 1 Si at 2.24", "height_over_the_clean_slab's_outermost_atom_A": -0.94, "most_displaced_atom_of_the_slab": "H, by 1.27 Å, with its neighbours 1 Si at 1.51 Å", "adatom's_Bader_charge_e": -0.97, "adatom's_Hirshfeld_moment_muB": 0.63, "cell's_moment_muB": 1.0, "highest_filled_and_lowest_empty_level_at_the_sampled_k_points_from_the_vacuum_eV": {"r²SCAN+rVV10": [-4.89, -4.37], "HSE06+D3(BJ)": [-5.1, -3.86]}, "adatom's_rough_share_of_the_motion_along_the_path": 0.9, "atoms_around_the_adatom_A": "Rh 0.00 0.00 0.00; Si 1.21 -0.02 -1.81; Si 0.14 -2.24 -0.01; H 2.58 1.21 0.95; H -0.37 -2.75 1.31; Si 2.97 0.79 -0.43; Si -0.27 1.35 -3.00; H -3.08 1.40 0.93; Si -1.70 2.72 -1.69; Si -1.53 -2.89 -1.61; Si -3.48 1.78 -0.46"}, "other site 1": {"energy_over_the_lowest_site_eV": 0.277, "nearest_neighbours_A": "1 Si at 2.31, 1 Si at 2.40, 3 Si at 2.41, 2 Si at 2.45", "height_over_the_clean_slab's_outermost_atom_A": -1.76, "most_displaced_atom_of_the_slab": "Si, by 0.91 Å, with its neighbours 3 Si at 2.33, 1 Rh at 2.40 Å", "adatom's_Bader_charge_e": -1.23, "adatom's_Hirshfeld_moment_muB": 0.27, "cell's_moment_muB": 1.0, "highest_filled_and_lowest_empty_level_at_the_sampled_k_points_from_the_vacuum_eV": {"r²SCAN+rVV10": [-4.98, -4.57]}, "atoms_around_the_adatom_A": "Rh 0.00 0.00 0.00; Si -0.22 0.22 -2.29; Si 1.68 -1.69 -0.27; Si -1.60 1.60 -0.82; Si 2.33 0.42 0.49; Si -0.42 -2.33 0.49; Si 0.27 2.40 0.39; Si -2.40 -0.27 0.39; H -2.82 0.00 1.80; H -0.01 2.82 1.80; H 2.68 0.51 1.94; H -0.52 -2.69 1.93; Si 1.26 1.42 -3.63; Si -1.42 -1.26 -3.63"}, "other site 2": {"energy_over_the_lowest_site_eV": 0.375, "nearest_neighbours_A": "2 Si at 2.36, 2 Si at 2.39, 1 Si at 2.47, 2 Si at 2.49", "height_over_the_clean_slab's_outermost_atom_A": -1.51, "most_displaced_atom_of_the_slab": "H, by 0.52 Å", "adatom's_Bader_charge_e": -1.0, "adatom's_Hirshfeld_moment_muB": 0.5, "cell's_moment_muB": 1.0, "highest_filled_and_lowest_empty_level_at_the_sampled_k_points_from_the_vacuum_eV": {"r²SCAN+rVV10": [-5.06, -4.59]}, "atoms_around_the_adatom_A": "Rh 0.00 0.00 0.00; Si 1.34 -1.61 -1.08; Si -1.61 1.34 -1.09; Si 2.38 0.08 0.18; Si 0.08 2.38 0.18; Si -0.10 -0.09 -2.47; Si -0.58 -2.41 0.18; Si -2.41 -0.57 0.18; H -0.27 -2.89 1.57; H -2.89 -0.27 1.56; H -0.26 2.92 1.53; H 2.92 -0.25 1.53"}, "rearranged structure": {"energy_over_the_lowest_site_eV": -0.154, "place": "beneath the surface", "nearest_neighbours_A": "1 Si at 2.32, 1 Si at 2.38, 1 Si at 2.40, 2 Si at 2.42, 1 Si at 2.55", "height_over_the_clean_slab's_outermost_atom_A": -2.83, "most_displaced_atom_of_the_slab": "H, by 0.23 Å", "adatom's_Bader_charge_e": -0.8, "adatom's_Hirshfeld_moment_muB": 0.27, "cell's_moment_muB": 1.0, "highest_filled_and_lowest_empty_level_at_the_sampled_k_points_from_the_vacuum_eV": {"r²SCAN+rVV10": [-4.89, -4.61]}, "atoms_around_the_adatom_A": "Rh 0.00 0.00 0.00; Si -2.27 -0.45 0.22; Si -0.74 -2.00 -1.06; Si 2.02 0.83 -1.01; Si 0.52 2.35 0.24; Si -1.23 1.40 1.55; Si 0.54 -0.53 -2.43; H -0.97 1.13 2.99; Si 0.67 -3.38 0.23; Si 3.41 -0.60 0.24; Si 2.43 -2.38 1.43; Si -3.52 0.83 -1.28; Si -0.78 3.57 -1.27; Si -2.13 2.19 -2.57; Si -0.76 0.82 -3.87; H 2.05 -2.01 2.83"}, "structure with a surface bond to H opened": {"found": "Apart from the search, by a relaxation that began with the atom inside such a bond. Here one Si–H bond has gone from 1.49 to 2.60 Å, with that H 1.53 Å from the adatom. Any other method relaxed this structure.", "nearest_neighbours_A": "1 H at 1.53, 1 Si at 2.19, 1 Si at 2.26", "height_over_the_clean_slab's_outermost_atom_A": 0.07, "most_displaced_atom_of_the_slab": "H, by 2.00 Å, with its neighbours 1 Rh at 1.53 Å", "adatom's_Hirshfeld_moment_muB": 0.27, "atoms_around_the_adatom_A": "Rh 0.00 0.00 0.00; H 1.05 1.02 0.43; Si -0.72 1.52 -1.40; Si 1.62 -0.85 -1.33; H 2.49 -1.69 -0.41; Si -2.24 0.30 -2.71; Si 0.40 -2.32 -2.70; H -3.49 -1.13 -0.07; H -1.04 -3.59 -0.08; Si -3.12 -1.50 -1.47; Si -1.41 -3.21 -1.48; Si 0.51 3.04 -2.68; Si 3.09 0.41 -2.66"}}, "in_the_other_searches": {"rev-vdW-DF2": {"lowest site": {"nearest_neighbours_A": "2 Si at 2.36, 1 Si at 2.56, 2 Si at 2.76, 2 Si at 2.77", "size_of_the_adatom's_moment_muB": 0.38}, "saddle of the easiest hop": {"nearest_neighbours_A": "1 Si at 2.24, 2 Si at 2.30", "size_of_the_adatom's_moment_muB": 0.0}}, "PBEsol": {"lowest site": {"nearest_neighbours_A": "2 Si at 2.35, 1 Si at 2.51, 4 Si at 2.76", "size_of_the_adatom's_moment_muB": 0.36}}}, "clean_surface": {"band_edges_on_a_Γ_centred_2x2_mesh_from_the_vacuum_eV": {"r²SCAN+rVV10": [-5.19, -3.77], "HSE06+D3(BJ)": [-5.43, -3.59]}, "the_same_at_the_k_points_of_the_adatom's_runs,_which_can_miss_the_edges": {"r²SCAN+rVV10": [-5.24, -3.56], "HSE06+D3(BJ)": [-5.49, -3.37]}}, "free_atom": {"moment_muB": {"r²SCAN+rVV10": 3.0, "rev-vdW-DF2": 3.0, "PBEsol": 3.0, "HSE06+D3(BJ)": 3.0}}, "notes_on_the_results": {"doubts": ["The search's lowest site opens no bond of the surface's caps. A separate start, with the atom inside one of the surface's bonds to H, ended with one Si–H bond open, 1.05 eV higher in r²SCAN+rVV10. That is only a local minimum, and other such structures, which can be far lower, weren't sought.", "The search met a structure in which the atom has gone beneath the surface, or displaced or reacted with its atoms, and which is 0.15 eV lower in r²SCAN+rVV10, 0.23 eV lower in rev-vdW-DF2 and 0.26 eV lower in PBEsol. So any barriers are those of a metastable adatom, and the barrier to that structure, which wasn't calculated, may be lower.", "In r²SCAN+rVV10 and PBEsol a path between sites that is lower than the hop leads down into a rearranged structure, on the corrected potential. It wasn't counted as a hop, so the atom may well sink or react before it hops, and no rates are given.", "At the lowest site the atom lies within the top layers, with six or more of their atoms around it, so it is no ordinary adatom."]}, "run_times": ["r²SCAN+rVV10 relaxation of a clean slab (80 atoms): 49 s on 16 vCPUs (AMD EPYC).", "search for sites and paths on the learned potential PET-MAD-S v1.6.0 (81 atoms): 1,788 s on 8 vCPUs (Intel Xeon).", "r²SCAN+rVV10 single points that steer the search in the DFT code, 40 runs (81 atoms): 44 to 419 s each on 16 vCPUs (AMD EPYC, AMD EPYC 9755, Intel Xeon, Intel Xeon 6975P-C, Intel Xeon Platinum 8488C).", "search for sites and paths on the learned potential PET-MAD-S v1.6.0, corrected to the DFT points so far, 10 runs (81 atoms): 647 to 2,315 s each on 16 vCPUs (AMD EPYC, Intel Xeon).", "search for sites and paths on the learned potential PET-MAD-S v1.6.0, corrected to the DFT points so far, 12 runs (81 atoms): 215 to 7,066 s each on 8 vCPUs (AMD EPYC, Intel Xeon).", "r²SCAN+rVV10 points that settle a minimum, and its search for lower states, in the DFT code, 4 runs (81 atoms): 254 to 686 s each on 16 vCPUs (Intel Xeon).", "r²SCAN+rVV10 points that settle a saddle, and its search for lower states, in the DFT code, 13 runs (81 atoms): 101 to 644 s each on 16 vCPUs (AMD EPYC, Intel Xeon, Intel Xeon 6975P-C).", "search for sites between the caps, on the learned potential PET-MAD-S v1.6.0 (81 atoms): 122 s on 16 vCPUs (AMD EPYC).", "search for sites between the caps, on the learned potential PET-OMat-S v1.0.0 (81 atoms): 66 s on 16 vCPUs (AMD EPYC).", "r²SCAN+rVV10 single point of a clean slab, with the search for lower states, in the DFT code (80 atoms): 44 s on 16 vCPUs (AMD EPYC).", "r²SCAN+rVV10 states of a free atom in the DFT code (1 atoms): 51 s on 8 vCPUs (AMD EPYC).", "r²SCAN+rVV10 single point of a clean slab, for its band edges, in the DFT code (80 atoms): 6 s on one H200.", "r²SCAN+rVV10 points that settle a minimum, and its search for lower states, in the DFT code (81 atoms): 85 s on one H100.", "rev-vdW-DF2 relaxation of a clean slab, 2 runs (80 atoms): 25 to 51 s each on 16 vCPUs (AMD EPYC).", "rev-vdW-DF2 points that settle a minimum, and its search for lower states, in the DFT code (81 atoms): 34 s on one H100.", "PBEsol relaxation of a clean slab, 2 runs (80 atoms): 16 to 35 s each on 16 vCPUs (AMD EPYC).", "PBEsol points that settle a minimum, and its search for lower states, in the DFT code (81 atoms): 75 s on one H100.", "r²SCAN+rVV10 single points for the adatom's vibrations in the DFT code, 3 runs (81 atoms): 177 to 417 s each on 16 vCPUs (AMD EPYC, Intel Xeon, Intel Xeon 6975P-C).", "rev-vdW-DF2 single point of a clean slab, with the search for lower states, in the DFT code (80 atoms): 38 s on 16 vCPUs (AMD EPYC).", "rev-vdW-DF2 states of a free atom in the DFT code (1 atoms): 38 s on 8 vCPUs (AMD EPYC).", "rev-vdW-DF2 points that settle a saddle, and its search for lower states, in the DFT code, 9 runs (81 atoms): 183 to 1,601 s each on 16 vCPUs (AMD EPYC, Intel Xeon).", "rev-vdW-DF2 points that settle a minimum, and its search for lower states, in the DFT code, 4 runs (81 atoms): 159 to 384 s each on 16 vCPUs (AMD EPYC, Intel Xeon).", "rev-vdW-DF2 single points that steer the search in the DFT code, 18 runs (81 atoms): 44 to 250 s each on 16 vCPUs (AMD EPYC, Intel Xeon).", "PBEsol single point of a clean slab, with the search for lower states, in the DFT code (80 atoms): 31 s on 16 vCPUs (AMD EPYC).", "PBEsol states of a free atom in the DFT code (1 atoms): 18 s on 8 vCPUs (AMD EPYC).", "PBEsol points that settle a saddle, and its search for lower states, in the DFT code, 8 runs (81 atoms): 252 to 865 s each on 16 vCPUs (AMD EPYC, Intel Xeon, Intel Xeon 6975P-C).", "PBEsol points that settle a minimum, and its search for lower states, in the DFT code, 5 runs (81 atoms): 116 to 421 s each on 16 vCPUs (AMD EPYC, Intel Xeon, Intel Xeon 6975P-C).", "PBEsol single points that steer the search in the DFT code, 20 runs (81 atoms): 37 to 193 s each on 16 vCPUs (AMD EPYC, AMD EPYC 9755, Intel Xeon, Intel Xeon 6975P-C).", "HSE06+D3(BJ) single point of a clean slab, with the search for lower states, in the DFT code (80 atoms): 23 s on one H200.", "HSE06+D3(BJ) states of a free atom in the DFT code (1 atoms): 57 s on 8 vCPUs (AMD EPYC).", "HSE06+D3(BJ) single point of a clean slab, for its band edges, in the DFT code (80 atoms): 9 s on one H200.", "HSE06+D3(BJ) single points, with the search for lower states, in the DFT code (81 atoms): 65 s on one H100."]}